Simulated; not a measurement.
{"formula": "La3Os", "space_group": "Pnma", "property": "Bader charges", "method": {"name": "r²SCAN, with Bader's analysis of the density", "program": "our DFT code", "known_error": "In our tests on over 100 crystals, our DFT code's and VASP's mean charges of an element differed by 0.01 e in the median, and by about 0.3 e at most, in perchlorates, where our DFT code's match a calculation with all the electrons."}, "notes": ["Sites are numbered by element in the order of the structure's list, and are given only where an element's atoms differ by 0.05 e or more.", "A Bader charge is not an oxidation state: in a salt it's usually smaller, and in an alloy it also counts how the atoms share the space.", "Our own script averages the atoms' charges, and gives any maximum of the density on a bond between two like atoms of a non-metal or metalloid to those atoms.", "Electrons between the atoms, as in an electride, count as an atom's unless the density has a maximum there.", "The values leave out spin–orbit coupling."], "values": {"mean_charges_e": {"La": 0.74, "Os": -2.23}, "charges_of_unlike_sites_e": {"La1": 0.69, "La2": 0.77}, "mean_basin_volumes_Å3": {"La": 30.4, "Os": 34.2}}, "structure": {"cell": {"a": 7.384, "b": 9.979, "c": 6.811}, "sites": [["La", "4c", 0.0674, 0.25, 0.1385], ["La", "8d", 0.1628, 0.0683, 0.6728], ["Os", "4c", 0.389, 0.25, 0.9511]], "relaxed_in": "r²SCAN", "starting_structure": "a calculated one from the Materials Project"}, "ground_state": {"method": "r²SCAN", "program": "our DFT code", "energy_above_hull_meV_per_atom": 22, "magnetic_order": "none"}, "run_times": {"this_property": ["Our DFT code, r²SCAN single point with Bader charges (16 atoms, 200 k-points): 18 s on 16 vCPUs (AMD EPYC)."]}}